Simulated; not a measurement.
{"material": "amorphous La₀.₈Si₀.₂O₁.₆ on monolayer WS₂", "family": "amorphous insulators on monolayer channels", "design": {"channel": "WS2", "host": "La", "guest": "Si", "share": 0.2, "nitrogen": 0}, "what": "one periodic stack of amorphous La₀.₈Si₀.₂O₁.₆ and monolayer WS₂, with two interfaces", "formula": "La32W12H8O68S24Si8", "method": "A stack is periodic, with one perfect trigonal prismatic sheet of 12 formula units between the two faces of a film of the insulator. The film was melted and quenched alone by the learned potential PET-MAD, with every mass set to 25 u, and four hydrogens on each face, which extra anions balance (two H₂O in an oxide). Restraints kept it within 21 Å, the anions apart, and each hydrogen on an anion near its face. That potential, with D3's dispersion, laid the sheet on the film and set the stack's height. Then r²SCAN+rVV10 relaxed its atoms for up to about eight steps at Γ, and r²SCAN at one other k-point lined up the sheet and the film's middle by the potentials at their atoms. The insulator's edges are medians over 6 cells of the glass alone, which PET-MAD quenched and r²SCAN relaxed. They are from PBE0 with 1/ε∞ of exact exchange, in one snapshot of PET-MAD's zero-point and 300 K vibrations. The sheet is cut from the 2H crystal, as r²SCAN+rVV10 relaxes that. Its edges are the free sheet's in HSE06, each moved as spin–orbit coupling moves r²SCAN's. The code is our DFT code, but for the crystal, the spin–orbit shifts and the glass's ε∞, which are VASP's.", "check_against_measurements": {"summary": "This method failed its check, against 20 barriers for holes by photoemission on MoS₂ and WS₂ of one or more layers. A change of insulator was 1.31 eV off (root mean square), where 0.5 was allowed and predicting no change gives 1.28. The values were 1.0 eV off, and the worst, one each of TiO₂ and ZnO, 2.5 eV. Three changes of channel on silica were 0.95 eV off, against 0.57. Six conduction edges by internal photoemission were from 0.4 eV too low to 1.4 eV too high. These figures are from before hydrogen was tethered to the anions in the melt. The channel's gap, which the barrier for electrons subtracts, is unchecked, as are the density, the permittivity and the bonds.", "properties": {}}, "caveats": ["The barriers rest on the dipoles of the film's faces, which the potential and the assumed amount of hydrogen set, and the standard errors leave that out. The potential feels no long-range field, and nothing keeps a film unpolarised. So a stack's barriers are for the film's middle, between faces whose own can differ by 2 eV. An insulator that is grown on a sheet may meet it quite differently, and its screening of the sheet's gap isn't included.", "A stack has a gap if r²SCAN gives it over 0.3 eV at its one k-point. The others are averaged in, and the mean is unsound if they are the majority.", "By our own rule, a cell is partly crystallised if its cations' strongest Bragg peak is over half a perfect crystal's. Glassy ones have 0.15 to 0.4 of it, and some lie between.", "The hybrid's gaps of these glasses can miss those of real films by about 2 eV either way. Silica's is 9.9 eV against a measured 8.9 (Afanas'ev and Stesmans, 2000).", "The quick quench leaves defects in some films, such as molecules of water, or silicon with under four anions."], "this_stack": {"electron_barrier_ev": 3.153, "hole_barrier_ev": 0.59, "r2scan_gap_at_one_k_point_ev": 1.773}, "mean_of_all_stacks": {"electron_barrier_ev": 3.402, "hole_barrier_ev": 0.341, "percent_with_a_gap": 100.0}, "partly_crystallised": false, "strongest_bragg_peak_of_the_cations": 0.256, "closest_pair_across_without_hydrogen": {"atoms": "S–O", "angstrom": 2.91}, "hydrogens_on_no_anion": 0, "oxygens_with_two_or_more_hydrogens": 0, "silicons_with_under_four_anions": 0, "quench_ps": 15.3, "structure_from_learned_potential": {"lattice_angstrom": [[10.97, 0.0, 0.0], [-5.485, 9.5, 0.0], [0.0, 0.0, 24.722]], "sites_fractional": [["W", 0.1775, 0.658, 0.0529], ["S", 0.8443, 0.3239, 0.9905], ["S", 0.8444, 0.3245, 0.1178], ["W", 0.3435, 0.991, 0.0541], ["S", 0.0096, 0.6571, 0.9901], ["S", 0.0117, 0.6578, 0.1167], ["W", 0.1786, 0.1567, 0.0539], ["S", 0.8436, 0.8232, 0.9914], ["S", 0.8438, 0.8238, 0.1176], ["W", 0.3438, 0.4912, 0.053], ["S", 0.0122, 0.1595, 0.993], ["S", 0.0106, 0.1565, 0.1164], ["W", 0.5111, 0.825, 0.0537], ["S", 0.1769, 0.4906, 0.9899], ["S", 0.1799, 0.4944, 0.1159], ["W", 0.5103, 0.3234, 0.0545], ["S", 0.1776, 0.9907, 0.9904], ["S", 0.1768, 0.9908, 0.1176], ["W", 0.6775, 0.6571, 0.0544], ["S", 0.345, 0.3239, 0.9905], ["S", 0.3421, 0.3251, 0.1164], ["W", 0.8429, 0.9897, 0.0545], ["S", 0.5122, 0.6586, 0.9903], ["S", 0.51, 0.6573, 0.1166], ["W", 0.6773, 0.1577, 0.0543], ["S", 0.3449, 0.8255, 0.9902], ["S", 0.3439, 0.8239, 0.1167], ["W", 0.8447, 0.4906, 0.0543], ["S", 0.5102, 0.1575, 0.9908], ["S", 0.5104, 0.1575, 0.1177], ["W", 0.0113, 0.8243, 0.0539], ["S", 0.6776, 0.4895, 0.9921], ["S", 0.6783, 0.4916, 0.1172], ["W", 0.0114, 0.3267, 0.0541], ["S", 0.6791, 0.9919, 0.991], ["S", 0.677, 0.9903, 0.1173], ["O", 0.9249, 0.0203, 0.4288], ["La", 0.727, 0.5339, 0.5739], ["La", 0.1754, 0.7697, 0.5481], ["Si", 0.5724, 0.6361, 0.6811], ["O", 0.3712, 0.74, 0.5192], ["Si", 0.0843, 0.6818, 0.3838], ["O", 0.79, 0.8326, 0.5411], ["O", 0.7653, 0.5056, 0.7632], ["La", 0.7114, 0.7779, 0.8731], ["O", 0.5694, 0.9342, 0.8681], ["O", 0.2929, 0.4865, 0.4133], ["O", 0.9638, 0.2905, 0.5802], ["O", 0.6683, 0.257, 0.8613], ["La", 0.557, 0.7771, 0.5749], ["La", 0.2158, 0.056, 0.6657], ["O", 0.937, 0.5752, 0.4131], ["La", 0.7963, 0.1497, 0.8461], ["O", 0.874, 0.4559, 0.6328], ["O", 0.3321, 0.2378, 0.4232], ["O", 0.7834, 0.139, 0.3152], ["O", 0.338, 0.1925, 0.5872], ["O", 0.0932, 0.8352, 0.3823], ["La", 0.5369, 0.8254, 0.7749], ["O", 0.2225, 0.332, 0.5148], ["O", 0.3437, 0.9873, 0.5056], ["La", 0.3435, 0.4054, 0.7756], ["Si", 0.1602, 0.7725, 0.8056], ["O", 0.1417, 0.3824, 0.3204], ["La", 0.0585, 0.0291, 0.8096], ["O", 0.3138, 0.7929, 0.7882], ["O", 0.0155, 0.0364, 0.5901], ["O", 0.712, 0.3436, 0.285], ["O", 0.1922, 0.9215, 0.833], ["La", 0.322, 0.6188, 0.3371], ["O", 0.9148, 0.3658, 0.793], ["La", 0.8681, 0.7696, 0.435], ["La", 0.7393, 0.9282, 0.3562], ["La", 0.9343, 0.3678, 0.2858], ["O", 0.589, 0.4163, 0.3917], ["O", 0.2651, 0.8802, 0.6247], ["La", 0.7657, 0.3438, 0.7126], ["La", 0.2686, 0.3056, 0.258], ["Si", 0.9808, 0.4436, 0.5904], ["O", 0.6533, 0.0814, 0.4837], ["O", 0.3148, 0.2161, 0.8215], ["O", 0.0917, 0.0964, 0.3087], ["O", 0.3036, 0.9668, 0.2547], ["O", 0.1473, 0.5544, 0.6064], ["La", 0.155, 0.4905, 0.4822], ["O", 0.7673, 0.9536, 0.7973], ["La", 0.8632, 0.0562, 0.6604], ["Si", 0.456, 0.2568, 0.382], ["O", 0.6433, 0.3164, 0.533], ["La", 0.5467, 0.1072, 0.2994], ["O", 0.504, 0.8878, 0.3468], ["O", 0.6123, 0.099, 0.7607], ["O", 0.4774, 0.8961, 0.6904], ["O", 0.7317, 0.567, 0.4814], ["La", 0.3013, 0.3908, 0.6067], ["La", 0.8328, 0.5086, 0.8505], ["O", 0.9152, 0.0217, 0.8867], ["La", 0.4524, 0.9114, 0.4402], ["O", 0.6968, 0.7985, 0.6675], ["O", 0.8741, 0.6753, 0.2409], ["O", 0.4433, 0.6266, 0.8407], ["La", 0.0534, 0.8752, 0.2924], ["O", 0.5177, 0.1507, 0.3946], ["O", 0.5704, 0.1656, 0.6626], ["O", 0.6199, 0.756, 0.4282], ["La", 0.4353, 0.1029, 0.8315], ["O", 0.41, 0.2368, 0.3196], ["O", 0.4388, 0.527, 0.2943], ["Si", 0.5002, 0.0475, 0.7094], ["La", 0.1095, 0.2277, 0.387], ["O", 0.2747, 0.2859, 0.691], ["La", 0.5336, 0.1062, 0.569], ["La", 0.4982, 0.5233, 0.4583], ["O", 0.6232, 0.5295, 0.6603], ["O", 0.3658, 0.0515, 0.7337], ["O", 0.1788, 0.4908, 0.7427], ["O", 0.0708, 0.643, 0.8449], ["O", 0.9585, 0.3031, 0.4462], ["O", 0.9409, 0.7633, 0.61], ["O", 0.039, 0.8782, 0.5154], ["La", 0.2358, 0.6997, 0.6894], ["Si", 0.0351, 0.35, 0.7593], ["La", 0.8607, 0.1063, 0.5096], ["O", 0.7016, 0.0192, 0.591], ["La", 0.2306, 0.1215, 0.5066], ["La", 0.6542, 0.5208, 0.2931], ["O", 0.9439, 0.2672, 0.7054], ["O", 0.0762, 0.2554, 0.7973], ["O", 0.0948, 0.6288, 0.3233], ["La", 0.8562, 0.727, 0.7273], ["O", 0.5619, 0.626, 0.7465], ["O", 0.5008, 0.3876, 0.2196], ["O", 0.0842, 0.7509, 0.7443], ["O", 0.5109, 0.5476, 0.5542], ["O", 0.6362, 0.5384, 0.8756], ["O", 0.2168, 0.6969, 0.4196], ["O", 0.0714, 0.3339, 0.2198], ["O", 0.872, 0.7685, 0.8213], ["O", 0.8192, 0.772, 0.3371], ["Si", 0.9413, 0.8742, 0.5671], ["O", 0.0011, 0.9799, 0.7149], ["O", 0.4275, 0.6183, 0.6551], ["La", 0.7567, 0.3622, 0.4507], ["O", 0.9623, 0.5125, 0.5333], ["H", 0.8885, 0.6497, 0.2052], ["H", 0.3022, 0.9264, 0.2199], ["H", 0.528, 0.3307, 0.1992], ["H", 0.0398, 0.3092, 0.1831], ["H", 0.5534, 0.4734, 0.8945], ["H", 0.9658, 0.055, 0.9203], ["H", 0.3747, 0.6362, 0.8618], ["H", 0.5071, 0.9026, 0.8989]]}, "structure_after_r2scan": {"lattice_angstrom": [[10.97, 0.0, 0.0], [-5.485, 9.5, 0.0], [0.0, 0.0, 24.722]], "sites_fractional": [["W", 0.2053, 0.6257, 0.0523], ["S", 0.872, 0.2925, 0.9888], ["S", 0.8707, 0.2918, 0.1157], ["W", 0.3713, 0.9591, 0.0526], ["S", 0.0382, 0.6252, 0.9888], ["S", 0.0388, 0.6262, 0.1162], ["W", 0.2061, 0.1253, 0.0521], ["S", 0.8708, 0.7918, 0.9885], ["S", 0.8714, 0.7925, 0.1155], ["W", 0.3721, 0.4593, 0.0519], ["S", 0.0404, 0.1277, 0.9901], ["S", 0.0391, 0.1257, 0.1159], ["W", 0.5383, 0.7926, 0.0526], ["S", 0.2051, 0.4595, 0.9885], ["S", 0.2072, 0.4603, 0.1157], ["W", 0.5386, 0.2922, 0.0527], ["S", 0.2051, 0.9585, 0.9885], ["S", 0.204, 0.9582, 0.1159], ["W", 0.7048, 0.6252, 0.0525], ["S", 0.3729, 0.2923, 0.9885], ["S", 0.3706, 0.2918, 0.1155], ["W", 0.8713, 0.959, 0.0524], ["S", 0.539, 0.627, 0.9888], ["S", 0.5382, 0.6254, 0.1159], ["W", 0.7043, 0.1256, 0.0523], ["S", 0.3716, 0.7926, 0.9888], ["S", 0.3715, 0.7924, 0.116], ["W", 0.872, 0.4592, 0.0528], ["S", 0.5375, 0.1254, 0.9889], ["S", 0.5381, 0.1254, 0.1164], ["W", 0.038, 0.7919, 0.052], ["S", 0.7061, 0.4581, 0.9896], ["S", 0.7054, 0.4595, 0.1164], ["W", 0.0394, 0.2939, 0.0528], ["S", 0.7045, 0.9591, 0.9892], ["S", 0.705, 0.9593, 0.1161], ["O", 0.92, 0.0452, 0.4325], ["La", 0.719, 0.5661, 0.5708], ["La", 0.176, 0.7968, 0.5446], ["Si", 0.5583, 0.618, 0.6848], ["O", 0.3818, 0.7828, 0.5228], ["Si", 0.0864, 0.7123, 0.3875], ["O", 0.7749, 0.8426, 0.5443], ["O", 0.7442, 0.4813, 0.7552], ["La", 0.6896, 0.7503, 0.86], ["O", 0.5649, 0.9114, 0.8622], ["O", 0.2788, 0.5059, 0.4199], ["O", 0.9154, 0.3193, 0.5814], ["O", 0.6548, 0.2398, 0.8598], ["La", 0.5392, 0.7916, 0.585], ["La", 0.2089, 0.0614, 0.6622], ["O", 0.9303, 0.5996, 0.409], ["La", 0.778, 0.1308, 0.8355], ["O", 0.9194, 0.5245, 0.648], ["O", 0.33, 0.2737, 0.4201], ["O", 0.7972, 0.1889, 0.3242], ["O", 0.3218, 0.2014, 0.5829], ["O", 0.0957, 0.8672, 0.3887], ["La", 0.5165, 0.806, 0.767], ["O", 0.1644, 0.3155, 0.5182], ["O", 0.3415, 0.0137, 0.5025], ["La", 0.3258, 0.3927, 0.7743], ["Si", 0.1494, 0.7546, 0.8125], ["O", 0.1522, 0.4249, 0.3208], ["La", 0.0472, 0.0114, 0.8081], ["O", 0.3072, 0.7871, 0.795], ["O", 0.996, 0.0524, 0.5963], ["O", 0.7177, 0.3798, 0.2784], ["O", 0.1761, 0.9035, 0.8392], ["La", 0.3338, 0.657, 0.3452], ["O", 0.8973, 0.3553, 0.7878], ["La", 0.8705, 0.7989, 0.4356], ["La", 0.7388, 0.9641, 0.3577], ["La", 0.9407, 0.4098, 0.2886], ["O", 0.5904, 0.4535, 0.3894], ["O", 0.2443, 0.8771, 0.6265], ["La", 0.7535, 0.3301, 0.7015], ["La", 0.2715, 0.3448, 0.2633], ["Si", 0.9778, 0.4828, 0.5938], ["O", 0.6552, 0.1102, 0.486], ["O", 0.3004, 0.2003, 0.8198], ["O", 0.0987, 0.1355, 0.3114], ["O", 0.3061, 0.0072, 0.2559], ["O", 0.1526, 0.5617, 0.5997], ["La", 0.1447, 0.5101, 0.4893], ["O", 0.7554, 0.9479, 0.7797], ["La", 0.8407, 0.032, 0.6742], ["Si", 0.4578, 0.2935, 0.3808], ["O", 0.6454, 0.3459, 0.5365], ["La", 0.5504, 0.1439, 0.3007], ["O", 0.5065, 0.9276, 0.3429], ["O", 0.5947, 0.0876, 0.7554], ["O", 0.4575, 0.8842, 0.6858], ["O", 0.7247, 0.5942, 0.4795], ["La", 0.2865, 0.3932, 0.6065], ["La", 0.8199, 0.4929, 0.8408], ["O", 0.8837, 0.9965, 0.8821], ["La", 0.4589, 0.9384, 0.4412], ["O", 0.6793, 0.7816, 0.6707], ["O", 0.889, 0.7147, 0.244], ["O", 0.4229, 0.6077, 0.8389], ["La", 0.0622, 0.9143, 0.2985], ["O", 0.5203, 0.1886, 0.3954], ["O", 0.5336, 0.1584, 0.6618], ["O", 0.5864, 0.7835, 0.4217], ["La", 0.4189, 0.0834, 0.8279], ["O", 0.4183, 0.2736, 0.3171], ["O", 0.4465, 0.5668, 0.2979], ["Si", 0.4756, 0.0338, 0.7063], ["La", 0.0963, 0.2623, 0.3905], ["O", 0.2659, 0.2861, 0.6904], ["La", 0.5312, 0.1281, 0.566], ["La", 0.4971, 0.5576, 0.4565], ["O", 0.6059, 0.5151, 0.658], ["O", 0.3365, 0.0233, 0.7335], ["O", 0.167, 0.4854, 0.7437], ["O", 0.0615, 0.6263, 0.8532], ["O", 0.9503, 0.3369, 0.4499], ["O", 0.9275, 0.7837, 0.614], ["O", 0.03, 0.9019, 0.519], ["La", 0.2085, 0.689, 0.6878], ["Si", 0.0221, 0.3424, 0.7566], ["La", 0.8636, 0.1345, 0.5194], ["O", 0.6932, 0.0284, 0.5996], ["La", 0.2209, 0.1386, 0.5002], ["La", 0.6598, 0.5587, 0.2942], ["O", 0.9378, 0.2644, 0.701], ["O", 0.0549, 0.2399, 0.7942], ["O", 0.1123, 0.6739, 0.3263], ["La", 0.8577, 0.707, 0.7166], ["O", 0.5589, 0.6086, 0.7506], ["O", 0.5068, 0.436, 0.2153], ["O", 0.0678, 0.7228, 0.7525], ["O", 0.4876, 0.5599, 0.5528], ["O", 0.6312, 0.5234, 0.883], ["O", 0.2099, 0.7228, 0.4277], ["O", 0.0542, 0.3413, 0.2195], ["O", 0.8578, 0.7498, 0.8144], ["O", 0.8214, 0.8078, 0.3396], ["Si", 0.9292, 0.8945, 0.5705], ["O", 0.9974, 0.9639, 0.7164], ["O", 0.4109, 0.6072, 0.6649], ["La", 0.7524, 0.3839, 0.4515], ["O", 0.9555, 0.5587, 0.5399], ["H", 0.9062, 0.6787, 0.2111], ["H", 0.2978, 0.9359, 0.2309], ["H", 0.539, 0.3707, 0.2073], ["H", 0.9938, 0.2619, 0.1972], ["H", 0.5413, 0.443, 0.8916], ["H", 0.9323, 0.028, 0.9162], ["H", 0.3493, 0.618, 0.856], ["H", 0.4813, 0.8588, 0.8838]]}, "definitions": "The barrier for holes is the channel's valence edge less the insulator's, and that for electrons is the insulator's conduction edge less the channel's. By our own rule, the glass's valence edge passes over one filled level for every 20 anions, which in oxides usually puts it 0.2 to 0.7 eV under the highest, and with nitrogen can put it further. Its conduction edge passes over up to as many empty levels that are spread over fewer than ten atoms.", "run_times": ["r²SCAN and HSE06 on the channel in our DFT code, 2 runs (3 to 12 atoms): 22 to 28 s each on 16 vCPUs (AMD EPYC, Intel Xeon).", "melt, quench and vibrations of the glass with PET-MAD, 6 runs (91 atoms): 763 to 1,144 s each on 4 vCPUs (Intel Xeon).", "r²SCAN relaxation of the glass in our DFT code, 6 runs (91 atoms): 180 to 575 s each on 16 vCPUs (AMD EPYC, Intel Xeon).", "levels of the glass in our DFT code, once with HSE06 and twice with dielectric-dependent PBE0, 6 runs (91 atoms): 192 to 446 s each on 16 vCPUs (AMD EPYC, Intel Xeon).", "melt and quench of the film with PET-MAD, 16 runs (116 atoms): 871 to 2,004 s each on 4 vCPUs (AMD EPYC, Intel Xeon).", "relaxation of the sheet on the film with PET-MAD and D3, 16 runs (152 atoms): 375 to 626 s each on 4 vCPUs (AMD EPYC).", "r²SCAN+rVV10 relaxation of the stack in our DFT code, 16 runs (152 atoms): 110 to 312 s each on 16 vCPUs (AMD EPYC, Intel Xeon)."]}